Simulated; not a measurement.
{"formula": "Cs2As3", "space_group": "Fmmm", "property": "electric field gradients and quadrupole couplings", "method": {"name": "r²SCAN+rVV10", "program": "dft", "known_error": "In our tests on 74 crystals, 83 quadrupole couplings of various elements lay typically 10% from the measured ones, and within 25% four times in five, though small ones can be far off."}, "notes": ["The gradients are for atoms at rest. Vzz is the tensor's principal value of largest size. A coupling is the size of eQVzz/h, for the isotope's tabulated quadrupole moment Q (Stone, IAEA, INDC(NDS)-0833, 2021). A site's number counts its element's sites in the structure's order."], "caution": "The crystal's structure or ground state is in some doubt; see the notes after the results.", "structure": {"cell": {"a": 9.569, "b": 10.469, "c": 15.51}, "sites": [["Cs", "8f", 0.25, 0.25, 0.25], ["Cs", "8h", 0, 0.2275, 0], ["As", "8i", 0, 0, 0.3455], ["As", "16n", 0.2149, 0, 0.4233]], "relaxed_in": "r²SCAN+rVV10", "starting_structure": "a calculated one from the Materials Project"}, "values": {"sites": {"Cs1": {"Vzz_1e21_V_per_m2": 5.24, "asymmetry": 0.04, "isotope": "133Cs", "quadrupole_coupling_size_MHz": 0.435, "highest_NQR_line_MHz": 0.093}, "Cs2": {"Vzz_1e21_V_per_m2": 7.34, "asymmetry": 0.21, "isotope": "133Cs", "quadrupole_coupling_size_MHz": 0.608, "highest_NQR_line_MHz": 0.13}, "As1": {"Vzz_1e21_V_per_m2": -18.9, "asymmetry": 0.6, "Vzz_axis": "along b", "isotope": "75As", "quadrupole_coupling_size_MHz": 142, "highest_NQR_line_MHz": 75.3}, "As2": {"Vzz_1e21_V_per_m2": -19.7, "asymmetry": 0.61, "Vzz_axis": "along b", "isotope": "75As", "quadrupole_coupling_size_MHz": 148, "highest_NQR_line_MHz": 78.5}}}, "ground_state": {"method": "r²SCAN+rVV10", "program": "dft", "energy_above_hull_meV_per_atom": 0, "magnetic_order": "none"}, "notes_on_the_results": {"notes": ["By Löwdin's projections, As1's p orbital along the axis of Vzz holds 1.39 electrons, and the two across it 1.04 each on average; As2's p orbital along the axis of Vzz holds 1.39 electrons, and the two across it 1.04 each on average. These counts move charge from anions to cations, so they compare only between sites with like neighbours, and to about 0.03 electron. In our tests such counts followed large changes of a gradient, but not always those of about 10%.", "The remaining notes are on the crystal's structure and ground state.", "At its size, the gap in r²SCAN+rVV10 is typically 20 to 40% too narrow, by our tests, and can be under half the real one."]}, "run_times": {"this_property": ["r²SCAN+rVV10 single point with electric field gradients (10 atoms, 96 k-points): 22 s on 4 vCPUs (AMD EPYC).", "r²SCAN+rVV10 single point (10 atoms, 96 k-points): 31 s on 4 vCPUs (AMD EPYC).", "Together these used 3.5 vCPU-minutes."]}}